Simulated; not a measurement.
{"formula": "Zr3NiIr2Zn2In", "space_group": "Amm2", "property": "optical response and colour of a metal", "method": {"name": "r²SCAN", "program": "dft", "known_error": "In our tests on 21 metals, its reflectance near 633 nm missed the measured one by 4 percentage points in the median, but by 19 to 28 in copper, TiN and AuAl₂, and in an earlier test by 38 in VN."}, "notes": ["The spectrum is that of independent particles, without local fields or spin–orbit coupling. The free electrons' damping isn't calculated, but taken as 0.1 eV. The transitions between bands are smeared by 0.1 eV, and their lifetimes, which would smooth peaks and dips, are left out.", "A reflectance is a flat surface's at normal incidence, and the colour is that of its mirror reflection in daylight. They and ε are means over polarisations. The film is free-standing and has that mean ε, and the sunlight is AM1.5G. The sphere is far smaller than the wavelength, and a value for a range is a mean over photon energy.", "The lowest plasmon is taken as the first energy at which ε₁ rises through zero with an ε₂ under 2, or under 5 if that zero is sharp. The strongest peak of energy loss can lie far higher. Over 8 eV ε₁ often grazes zero, so the plasmon can be many eV wide, and another zero could have counted. Its energy hasn't been tested against measurement."], "values": {"unscreened_plasma_energy_of_free_electrons_eV": 3.18, "least_unscreened_plasma_energy_over_polarisations_eV": 2.54, "polarisation_of_plasmon_and_onset": "along a", "lowest_plasmon_eV": 14.75, "interband_onset_eV": null, "reflectance_percent": {"450 nm": 55, "550 nm": 55, "633 nm": 53, "650 nm": 53}, "permittivity_at_633_nm": {"ε1": 5.6, "ε2": 24}, "interband_ε2": {"0.5 eV": 118, "0.75 eV": 58, "1 eV": 29, "1.25 eV": 18, "1.5 eV": 21, "2 eV": 24, "3 eV": 14, "5 eV": 10}, "colour_CIELAB": {"L*": 79, "a*": -1, "b*": 0, "C*": 1}, "sunlight_absorbed_by_an_opaque_piece_percent": 42, "daylight_through_a_10_nm_film_percent": 19, "width_of_hyperbolic_range_eV": 0.0, "absorption_of_a_small_sphere_in_water_um2_per_um3": {"400 to 700 nm": 13, "700 to 1350 nm": 5.6}, "mean_interband_ε2_from_800_to_2500_nm": 42}, "structure": {"cell": {"a": 3.34, "b": 12.699, "c": 7.295}, "sites": [["Zr", "2a", 0, 0, 0], ["Zr", "4d", 0, 0.2081, 0.4104], ["Ni", "2a", 0, 0, 0.6339], ["Ir", "4e", 0.5, 0.1668, 0.1076], ["Zn", "4e", 0.5, 0.13, 0.7356], ["In", "2b", 0.5, 0, 0.3652]], "relaxed_in": "r²SCAN", "starting_structure": "a calculated one from the Open Quantum Materials Database"}, "ground_state": {"method": "r²SCAN", "program": "dft", "energy_above_hull_meV_per_atom": 41, "magnetic_order": "none"}, "notes_on_the_results": {"notes": ["The free electrons' plasma energy is 3.18 eV (4.2 along a, 2.5 along b and 2.5 along c). The plasmon is given for light polarised along a, where the crystal conducts best. That polarisation's ε₁ first rises through zero at 1.52 eV, but with an ε₂ of 17 that is too damped to count as a plasmon. The lowest zero that is sharp, or has little loss, is the plasmon at 14.75 eV.", "Up to 8 eV, the mean ε₂ of the transitions between bands has a local peak of 24 at 2.1 eV. For light polarised along a, the ε₂ of the transitions between bands is already over 1 at 0.3 eV, the lowest energy that is looked at, so no onset is given. A clear window, in which it stays under 1 just above the plasmon, is looked for only where the plasmon lies under 5 eV.", "At 633 nm, depending on the polarisation, it reflects 51% along a, 52% along b and 56% along c, a contrast of 5 points.", "The absorption of a small sphere of it in water has no strong, clear peak between 0.5 and 5 eV, but rises to 52 μm² per μm³ by 5 eV. The sphere's plasmon needs ε₁ near −3.5 and a small ε₂.", "From 2.33 eV to 2.70 eV, ε₁ is negative for one polarisation and positive for another, and that is the widest of several such stretches. But to count as hyperbolic it has to be larger in size than ε₂ in both, and no such range is 0.05 eV wide. Within that stretch it comes nearest at 2.56 eV, where ε is −1.5 + 20i along a, 1.0 + 19i along b and −1.7 + 22i along c."]}, "run_times": {"this_property": ["r²SCAN single point with independent-particle optics (9 atoms, 396 k-points, 198-point k-mesh for the optics, 142 bands, k·p interpolation between the k-points): 2.2 min on 4 vCPUs (AMD EPYC)."]}}